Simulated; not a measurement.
{"material": "amorphous Hf₂Si₂O₅N₂", "defect": "F in place of N", "method": "These results are calculated by density functional theory, in the hybrid HSE06 unless a key names another functional. The film is modelled by 6 periodic cells, with no surface, which were chosen from 12 for a low energy, a wide gap and few dangling bonds. First the learned potential PET-MAD-S 1.6 quenched them from the melt at about 70 K/ps, with springs to keep hot anions from pairing. r²SCAN then aged each by keeping whichever of over 100 local disturbances lowered it, and r²SCAN+rVV10 relaxed it to zero stress. Plain r²SCAN then relaxed its atoms once more. Each site is a random N atom of a cell. The film only relaxes about the defect, and isn't melted or annealed with it, so an impurity that was there during growth may be bonded otherwise. Our plane-wave PAW DFT code relaxed each charge at fixed volume and spin, first in r²SCAN (500 eV) from distorted starts and from the neighbouring charges' structures, and then in HSE06 (450 eV) from the best of those, at Γ. Spin–orbit coupling and zero-point motion are left out. Charged cells have Kumagai and Oba's correction, and vertical levels that of Gake et al., both in our own code, with the film's dielectric constants from perturbation theory in r²SCAN, at Γ in one to three of its cells.", "known_error": "In our tests, mostly on vacancies, H and main-group guests in oxides and nitrides, a site's thermodynamic level in HSE06 moved by 0.05 eV in VASP at the same structures (root mean square), by 0.2 in a cell four times as large, and by 0.2 with 60% more starts, which moved a mean of six sites by 0.1. Most hardly moved, and a few by 1 eV or more. Those starts moved HSE06's vertical levels by 0.4 eV, and formation energies in both HSE06 and r²SCAN by 0.2, apart from two sites in Si₃N₄. Where we compared them, HSE06's gaps of such cells lay from about 1.5 eV under measured ones (SiO₂ and AlN) to about 1 over (Nb₂O₅), so whether a level near an edge is in a real film's gap isn't settled.", "check_against_measurements": "We found no measured level of an identified defect in an amorphous nitride. In HSE06, eleven vertical levels in amorphous oxides were 0.9 eV from measured absorption, photoemission and detrapping energies (root mean square), which misses our bar of 0.6, though an absorption also has the attraction that these leave out. The error in a change was 1.2 eV, against 2.1 for predicting none. HSE06's thermodynamic levels in two silicate glasses failed against redox potentials in melts: under 80% of pairs were in order, and changes were worse than predicting none. A melt compensates each charge and these cells don't, and the errors follow the defect's charge, by about 1 eV for each unit.", "definitions": "A level is the Fermi level at which two relaxed charges are equal in energy, whatever barrier lies between them. A vertical level keeps the atoms of its first charge, and has no attraction between electron and hole. Each method's edges are its own highest filled and lowest empty levels of the same cell with nothing added. They can be tail states, and they and the film's own traps can lie on the miscoordinated atoms that a fast quench leaves. U is the level at which a charge gains an electron less that at which it loses one. It is given only at sites where every carrier is on or beside the defect, so its mean needn't be the difference of the mean levels. A carrier counts as spread if under about half of it lies in a sphere of 15 atoms' volume. So small a cell can't hold a shallow, hydrogen-like state. A state with no unpaired electron is spin-restricted. Each method has its own state of each charge, which is the lowest that it found, except that one with a spread carrier has to be 0.7 eV lower to count, and one with a carrier trapped elsewhere 0.5 eV. Charges that weren't tried can be lower, as the film itself can trap further carriers. A bond is any contact within 0.45 Å of the covalent radii's sum that no third atom bridges at over 80°. Formation energies have the Fermi level at the method's own valence edge, and exchange atoms with F₂ molecules and N₂ molecules. They leave out what the glass itself gained, where undoing the defect shows a gain. An atom's spin or share is that in its Voronoi cell.", "charges_tried": ["+2", "+1", "0", "−1"], "site": "2 of 6", "place_angstrom": [9.26, 3.08, 7.87], "bonds_of_the_N_that_was_there_in_r2scan": "Si at 1.72, Si at 1.73, Hf at 2.19, Hf at 2.57 Å", "the_host_cells_atoms_by_number_of_bonds_in_r2scan": {"Hf": {"5": 5, "6": 8, "7": 7}, "N": {"3": 13, "4": 7}, "O": {"2": 19, "3": 27, "4": 4}, "Si": {"4": 20}}, "structure_before_relaxing_made_from_the_r2scan_host": {"lattice_angstrom": [[11.455, 0.449, -0.121], [0.453, 11.034, -0.232], [-0.119, -0.224, 11.105]], "positions_angstrom": {"Hf1": [3.42, 9.98, 8.93], "Hf2": [8.61, 2.33, 2.65], "Hf3": [7.91, 3.06, 6.14], "Hf4": [0.25, 1.92, 4.17], "Hf5": [-0.2, 7.0, 1.95], "Hf6": [10.84, 3.93, 0.81], "Hf7": [9.55, 0.52, 7.88], "Hf8": [0.76, 9.98, 2.59], "Hf9": [3.11, 8.39, 0.63], "Hf10": [9.37, 10.28, 3.95], "Hf11": [5.69, 11.09, 10.83], "Hf12": [2.98, 0.39, 5.94], "Hf13": [1.41, 6.32, 4.52], "Hf14": [5.5, 1.24, 3.21], "Hf15": [6.29, 0.53, 7.94], "Hf16": [3.27, 5.1, 10.76], "Hf17": [2.29, 0.94, 0.86], "Hf18": [9.76, 4.88, 4.41], "Hf19": [0.36, 7.86, 10.0], "Hf20": [6.05, 4.34, 3.21], "N21": [8.46, 10.96, 8.68], "N22": [3.08, 7.4, 5.21], "N23": [2.16, 9.98, 4.39], "N24": [2.19, 0.65, 9.81], "N25": [6.29, 5.25, 1.44], "N26": [8.78, 5.88, 8.66], "N27": [7.44, 10.06, -0.13], "N28": [10.71, 1.06, 9.57], "N29": [4.09, 0.1, 4.29], "N30": [2.78, 10.25, 1.85], "N31": [2.93, 9.82, 6.92], "N32": [2.13, 4.4, 4.07], "N33": [8.01, 3.86, 4.06], "N34": [10.63, 3.36, 5.56], "N35": [4.58, 7.02, 0.16], "N36": [-0.98, 0.41, 3.71], "N37": [7.49, 3.8, 10.07], "N38": [7.73, 6.61, -0.03], "N39": [6.3, 3.1, 7.65], "O40": [0.54, 2.04, 8.01], "O41": [11.2, 4.92, 7.79], "O42": [0.82, 2.33, 11.0], "O43": [6.53, 8.11, 1.75], "O44": [3.91, 3.89, 6.26], "O45": [6.66, 2.59, 2.12], "O46": [4.42, 1.39, 6.95], "O47": [11.1, 9.52, 8.19], "O48": [9.49, 1.88, 0.83], "O49": [5.96, 2.63, 5.14], "O50": [1.79, 2.24, 2.57], "O51": [4.78, 4.09, 9.86], "O52": [4.21, 9.72, 10.9], "O53": [8.69, 5.34, 6.08], "O54": [2.98, 4.32, 1.33], "O55": [10.85, 6.48, 3.82], "O56": [11.58, 5.56, 1.39], "O57": [7.63, 0.85, 3.7], "O58": [8.05, 1.13, 6.52], "O59": [10.55, 3.53, 2.95], "O60": [0.82, 8.05, 5.99], "O61": [8.17, 8.98, 4.8], "O62": [8.71, 8.35, 9.28], "O63": [10.08, 4.25, 10.18], "O64": [1.64, 4.99, 6.46], "O65": [6.53, 10.06, 6.5], "O66": [4.14, 8.42, 3.0], "O67": [2.09, 8.86, 9.95], "O68": [10.26, 7.17, 10.86], "O69": [8.84, 4.33, 1.4], "O70": [5.84, 1.65, 9.82], "O71": [10.96, 9.1, 3.27], "O72": [1.96, 2.2, 5.59], "O73": [1.64, 7.04, 2.75], "O74": [5.02, 5.92, 3.86], "O75": [0.81, 6.73, 8.41], "O76": [0.7, 11.24, 0.86], "O77": [10.0, 7.54, 6.67], "O78": [10.16, 10.33, -0.39], "O79": [4.31, 3.11, 3.25], "O80": [2.22, 4.58, 9.08], "O81": [7.4, 7.52, 6.89], "O82": [6.23, 10.66, 1.88], "O83": [4.2, 1.37, 1.28], "O84": [5.68, 8.14, 5.05], "O85": [5.38, 10.52, 8.83], "O86": [10.32, 10.22, 5.98], "O87": [8.74, 9.53, 2.18], "O88": [1.95, 6.81, -0.15], "O89": [0.68, 8.61, 1.0], "Si90": [4.51, 7.39, 4.28], "Si91": [2.3, 8.82, 5.71], "Si92": [6.16, 6.86, 0.78], "Si93": [6.97, 8.68, 5.82], "Si94": [10.39, 0.79, 0.0], "Si95": [8.6, 9.83, 9.92], "Si96": [8.82, 6.91, 10.03], "Si97": [7.32, 9.5, 1.47], "Si98": [8.88, 4.2, 9.13], "Si99": [0.72, 1.46, 9.56], "Si100": [10.81, 3.46, 7.26], "Si101": [5.08, 2.83, 6.51], "Si102": [8.71, 6.62, 7.13], "Si103": [3.57, 9.97, 3.29], "Si104": [2.44, 3.81, 5.62], "Si105": [7.65, 4.93, 0.45], "Si106": [1.17, 5.21, 8.08], "Si107": [10.91, 8.87, 6.72], "Si108": [6.04, 3.24, 9.4], "Si109": [2.82, 3.57, 2.73], "F110": [9.26, 3.08, 7.87]}}, "gap_in_hse06_ev": 4.17, "gap_in_r2scan_ev": 3.25, "levels": [{"charges": "+2/+1", "above_valence_edge_in_hse06_ev": 2.63, "below_conduction_edge_in_hse06_ev": 1.54, "above_valence_edge_in_r2scan_ev": 1.83, "notes_on_hse06": ["Here the spin changes on the atoms beside the F, and hardly on the F itself."]}, {"charges": "+1/0", "above_valence_edge_in_hse06_ev": 1.9, "below_conduction_edge_in_hse06_ev": 2.27, "above_valence_edge_in_r2scan_ev": 1.36, "notes_on_hse06": ["Here the spin changes on the atoms beside the F, and hardly on the F itself."]}, {"charges": "0/−1", "above_valence_edge_in_hse06_ev": 3.93, "below_conduction_edge_in_hse06_ev": 0.24, "above_valence_edge_in_r2scan_ev": 3.26, "notes_on_hse06": ["Here the spin changes on the atoms beside the F, and hardly on the F itself."]}, {"charges": "+2/0", "above_valence_edge_in_hse06_ev": 2.27, "below_conduction_edge_in_hse06_ev": 1.91, "above_valence_edge_in_r2scan_ev": 1.59}], "vertical_levels": [{"from_charge": "+1", "to_charge": "+2", "above_valence_edge_in_hse06_ev": 0.1, "below_conduction_edge_in_hse06_ev": 4.07}, {"from_charge": "+1", "to_charge": "0", "above_valence_edge_in_hse06_ev": 3.22, "below_conduction_edge_in_hse06_ev": 0.95}, {"from_charge": "−1", "to_charge": "0", "above_valence_edge_in_hse06_ev": 3.08, "below_conduction_edge_in_hse06_ev": 1.1}], "u_by_charge_in_hse06_ev": {"+1": -0.73, "0": 2.03}, "states_in_hse06": [{"charge": "+2", "unpaired_electrons": 0, "lowest_of_the_charges_tried_at_fermi_levels": "below 2.27 eV", "formation_energy_in_hse06_ev": -4.78, "formation_energy_in_r2scan_ev": -3.43, "correction_included_in_hse06_ev": 0.43, "bonds_of_the_added_F": "Si at 1.72, Si at 1.82, Hf at 2.65 Å", "unpaired_electrons_tried_in_either_method": [0], "starts": {"HSE06": 2, "r²SCAN": 8}, "largest_force_ev_per_angstrom": 0.023, "relaxed_positions_of_atoms_that_moved_over_0.15_angstrom": {"Hf3": [7.84, 2.79, 5.76], "Hf7": [9.58, 0.17, 8.05], "Hf10": [9.46, 10.36, 4.06], "Hf14": [5.05, 1.35, 3.04], "Hf19": [0.47, 7.72, 10.01], "N21": [8.38, 10.9, 8.82], "N27": [7.32, 10.1, -0.02], "N33": [7.95, 4.02, 3.95], "N34": [10.47, 3.34, 5.55], "N36": [-0.78, 0.39, 3.7], "N39": [6.32, 2.98, 7.56], "O40": [0.33, 1.88, 7.96], "O43": [6.73, 8.14, 1.86], "O45": [6.64, 2.4, 2.29], "O47": [11.08, 9.33, 8.23], "O49": [5.88, 2.53, 5.05], "O51": [4.85, 4.2, 9.72], "O52": [4.06, 9.92, 10.91], "O57": [8.2, 1.34, 4.38], "O58": [8.34, 1.27, 6.94], "O62": [8.6, 8.39, 9.39], "O65": [6.74, 10.2, 6.42], "O71": [10.76, 9.11, 3.08], "O77": [10.05, 7.4, 6.62], "O78": [10.04, 10.34, -0.23], "O79": [4.19, 3.23, 3.19], "O82": [5.9, 10.68, 1.87], "O83": [4.09, 1.52, 1.19], "O86": [10.35, 10.07, 6.03], "O87": [8.41, 10.31, 2.39], "Si95": [8.5, 9.84, 10.08], "Si97": [7.17, 9.69, 1.61], "Si98": [8.86, 4.41, 9.23], "Si100": [10.92, 3.48, 7.13], "Si107": [10.96, 8.71, 6.73], "Si109": [2.68, 3.65, 2.63], "F110": [9.27, 3.39, 7.91]}}, {"charge": "+1", "unpaired_electrons": 1, "carriers": "on or beside the defect", "formation_energy_in_hse06_ev": -2.15, "formation_energy_in_r2scan_ev": -1.6, "correction_included_in_hse06_ev": 0.14, "bonds_of_the_added_F": "Si at 1.63, Hf at 2.20 Å", "shortest_new_or_shortened_unbridged_contacts_between_the_films_cations": ["Hf7–Si100 at 3.14 Å"], "atoms_with_most_spin": [{"atom": "Si100", "spin": 0.43, "from_the_added_atom_angstrom": 2.4, "bonds": "O at 1.62, O at 1.65, N at 1.70, Hf at 3.14 Å"}, {"atom": "Hf7", "spin": 0.15, "from_the_added_atom_angstrom": 3.1, "bonds": "N at 1.97, O at 2.09, N at 2.13, O at 2.13, O at 2.25, Si at 3.14 Å"}], "other_minima": [{"uncorrected_energy_over_this_in_hse06_ev": 0.47, "unpaired_electrons": 1, "carriers": "some trapped elsewhere in the film"}], "unpaired_electrons_tried_in_either_method": [1], "starts": {"HSE06": 2, "r²SCAN": 14}, "largest_force_ev_per_angstrom": 0.021, "relaxed_positions_of_atoms_that_moved_over_0.15_angstrom": {"Hf3": [7.79, 3.15, 6.08], "Hf7": [9.67, 0.39, 7.83], "N24": [2.29, 0.59, 9.93], "O40": [0.99, 1.95, 7.99], "O41": [11.15, 4.56, 7.87], "O58": [8.27, 1.34, 6.61], "O64": [1.51, 4.9, 6.49], "O65": [6.75, 10.16, 6.48], "O74": [5.13, 5.96, 3.99], "O75": [0.57, 6.54, 8.44], "O84": [5.59, 8.27, 5.19], "Si98": [8.76, 4.43, 9.26], "Si99": [0.88, 1.44, 9.58], "Si100": [11.12, 3.1, 7.18], "Si106": [1.03, 5.05, 8.12], "F110": [8.85, 3.41, 8.0]}}, {"charge": "0", "unpaired_electrons": 0, "carriers": "on or beside the defect", "lowest_of_the_charges_tried_at_fermi_levels": "above 2.27 eV and below 3.93 eV", "formation_energy_in_hse06_ev": -0.25, "formation_energy_in_r2scan_ev": -0.24, "bonds_of_the_added_F": "Si at 1.62, Hf at 2.17 Å", "shortest_new_or_shortened_unbridged_contacts_between_the_films_cations": ["Hf7–Si100 at 2.83 Å"], "unpaired_electrons_tried_in_either_method": [0, 2], "starts": {"HSE06": 1, "r²SCAN": 14}, "largest_force_ev_per_angstrom": 0.041, "relaxed_positions_of_atoms_that_moved_over_0.15_angstrom": {"Hf3": [7.78, 3.15, 6.09], "Hf7": [9.73, 0.46, 7.8], "N21": [8.56, 11.13, 8.72], "N24": [2.34, 0.58, 9.97], "N26": [8.77, 6.03, 8.68], "N28": [10.88, 1.06, 9.5], "N34": [10.78, 3.37, 5.5], "N37": [7.39, 3.93, 10.11], "O40": [1.11, 1.94, 8.0], "O41": [11.11, 4.39, 7.87], "O52": [4.31, 9.58, 10.85], "O58": [8.16, 1.32, 6.62], "O64": [1.47, 4.88, 6.52], "O65": [6.75, 10.14, 6.53], "O67": [2.13, 8.76, 9.84], "O74": [5.14, 5.96, 4.01], "O75": [0.46, 6.43, 8.49], "O80": [2.09, 4.49, 9.13], "O84": [5.6, 8.27, 5.2], "Si96": [8.77, 7.06, 10.07], "Si98": [8.75, 4.45, 9.25], "Si99": [0.93, 1.43, 9.56], "Si100": [11.06, 2.87, 7.17], "Si106": [0.94, 4.93, 8.14], "F110": [8.76, 3.43, 8.0]}}, {"charge": "−1", "unpaired_electrons": 1, "carriers": "on or beside the defect", "lowest_of_the_charges_tried_at_fermi_levels": "above 3.93 eV", "formation_energy_in_hse06_ev": 3.68, "formation_energy_in_r2scan_ev": 3.02, "correction_included_in_hse06_ev": 0.13, "bonds_of_the_added_F": "Si at 1.61, Hf at 2.19 Å", "shortest_new_or_shortened_unbridged_contacts_between_the_films_cations": ["Hf7–Si100 at 2.82 Å"], "atoms_with_most_spin": [{"atom": "Hf3", "spin": 0.46, "from_the_added_atom_angstrom": 2.2, "bonds": "O at 2.05, N at 2.13, O at 2.13, F at 2.19, O at 2.35, N at 2.40, N at 2.87 Å"}, {"atom": "Hf2", "spin": 0.1, "from_the_added_atom_angstrom": 5.4, "bonds": "O at 2.04, O at 2.08, N at 2.14, O at 2.16, O at 2.28, O at 2.40, N at 2.57 Å"}], "other_minima": [{"uncorrected_energy_over_this_in_hse06_ev": -0.48, "unpaired_electrons": 1, "carriers": "some trapped elsewhere in the film"}], "unpaired_electrons_tried_in_either_method": [1], "starts": {"HSE06": 2, "r²SCAN": 15}, "largest_force_ev_per_angstrom": 0.013, "relaxed_positions_of_atoms_that_moved_over_0.15_angstrom": {"Hf3": [7.86, 3.16, 5.96], "Hf7": [9.68, 0.47, 7.8], "Hf15": [6.42, 0.64, 7.97], "N21": [8.54, 11.11, 8.76], "N24": [2.31, 0.57, 9.97], "N26": [8.79, 6.04, 8.67], "N37": [7.38, 3.93, 10.07], "O40": [1.08, 1.93, 7.99], "O41": [11.12, 4.4, 7.85], "O52": [4.3, 9.57, 10.84], "O58": [8.12, 1.27, 6.7], "O64": [1.5, 4.87, 6.51], "O65": [6.69, 10.15, 6.53], "O67": [2.14, 8.74, 9.82], "O75": [0.48, 6.42, 8.48], "O80": [2.11, 4.48, 9.13], "O84": [5.62, 8.24, 5.17], "Si96": [8.78, 7.06, 10.06], "Si98": [8.74, 4.45, 9.21], "Si99": [0.9, 1.42, 9.56], "Si100": [11.04, 2.87, 7.17], "Si106": [0.95, 4.93, 8.13], "F110": [8.76, 3.46, 7.94]}}]}